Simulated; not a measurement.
{"formula": "DyVO3", "space_group": "P2_1/c", "property": "relaxed structure and formation energy", "method": {"name": "r²SCAN+U (U = 1 eV on V)", "program": "our DFT code", "known_error": "On oxides and halides with a U in our tests, it missed measured formation enthalpies by 0.03 eV per atom and volumes by 1% on average. Its competing phases and elements may have used any of our builds. Put on one zero, their energies agreed within 0.13 meV per atom in nine of ten, but about one magnetic run in fifty ended in another state."}, "notes": ["A learned potential took the relaxation's first steps, and DFT finished it. No distortion of lower symmetry was looked for, except any that an order of spins or orbitals brings, so the crystal may be unstable against one.", "The hull is built from a list of measured and predicted phases of these elements, in the same method. Most of those were relaxed by a learned potential and then loosely by DFT, which in a few left the potential's cell as it was.", "The energies of the metals with a U, and of O₂, F₂ and Cl₂, each have a shift that is fitted to measured formation enthalpies.", "A label such as V1 counts that element's sites, in the structure's order.", "Our list of phases has no other structure of this formula, so none was compared.", "Dy is calculated as trivalent, with its 4f electrons held in the core, so their moment and levels are left out. Its PAW file is pslibrary's, regenerated with an added f projector that was set by agreement with VASP.", "In our tests on oxides, the gap in r²SCAN with a U missed measured ones by 0.5 eV on average, and was about as often too wide as too narrow.", "r²SCAN+U can choose the wrong magnetic order, or give one to a crystal that really has none.", "With a U, an order of the d orbitals can distort a crystal far more than it really does."], "caution": "Some of these results are doubtful; see the notes after them.", "structure": {"cell": {"a": 7.516, "b": 5.271, "c": 5.65, "beta": 90.08}, "sites": [["Dy", "4e", 0.2501, 0.0221, 0.4283], ["V", "2a", 0, 0, 0], ["V", "2b", 0.5, 0, 0], ["O", "4e", 0.0564, 0.1952, 0.6898], ["O", "4e", 0.2502, 0.6124, 0.5389], ["O", "4e", 0.4416, 0.1849, 0.7014]], "relaxed_in": "r²SCAN+U (U = 1 eV on V)", "before_relaxation": {"source": "a calculated one from the Materials Project", "space_group": "Pnma", "cell": {"a": 5.666, "b": 7.544, "c": 5.253}, "sites": [["Dy", "4c", 0.0707, 0.25, 0.4801], ["V", "4a", 0, 0, 0], ["O", "4c", 0.4562, 0.25, 0.6149], ["O", "8d", 0.1902, 0.557, 0.6944]]}}, "values": {"formation_energy_eV_per_atom": -3.314, "energy_above_hull_meV_per_atom": 0, "band_gap_eV": 1.34, "gap_is_direct": false, "least_direct_gap_eV": 1.36, "density_g_per_cm3": 7.76, "volume_Å3_per_atom": 11.19, "magnetic_order_without_4f_moments": "antiferromagnetic", "kind_of_order_is_decided_in_this_method": true, "net_moment_without_4f_moments_μB_per_formula_unit": 0.0, "dimensions_of_bonding": 3, "is_polar": false, "nearest_neighbours_Å": {"V–O": 1.98, "Dy–O": 2.25}, "neighbours": {"Dy": "8 O at 2.25 to 2.67 Å [1 more O at 3.17 Å]", "V1": "6 O (4 at 1.98 and 2 at 2.08 Å) [VO₆ octahedron]", "V2": "6 O (2 at 1.98, 2 at 2.00 and 2 at 2.06 Å) [VO₆ octahedron]", "O1": "2 V at 1.98 and 2.08 Å and 3 Dy (1 at 2.27, 1 at 2.48 and 1 at 2.66 Å)", "O2": "2 V at 1.98 Å (143° apart) and 2 Dy at 2.25 and 2.31 Å", "O3": "2 V at 2.00 and 2.06 Å (144° apart) and 3 Dy (1 at 2.28, 1 at 2.47 and 1 at 2.67 Å)"}, "shortest_distances_of_other_pairs_Å": {"Dy–V": 3.06, "Dy–Dy": 3.71, "V–V": 3.76}, "lowest_mixture_of_other_formulas": [{"formula": "Dy2O3", "space_group": "Ia-3", "share_of_atoms": 0.5, "formation_energy_eV_per_atom": -3.993, "structure_is_from": "the Materials Project"}, {"formula": "V2O3", "space_group": "C2/c", "share_of_atoms": 0.5, "formation_energy_eV_per_atom": -2.517, "structure_is_from": "the Materials Project"}], "energy_above_that_mixture_meV_per_atom": -60}, "measured": ["The measured magnetic order of its V atoms is antiferromagnetic, in a G-type pattern, by neutron diffraction, on a single crystal (Reehuis et al., Physical Review B, 2011).", "A real order can be non-collinear, or repeat over a longer distance than any of the few arrangements that are calculated."], "notes_on_the_results": {"notes": ["The crystal's structure is within 0.1 Å of space group Pnma.", "The crystal's relaxation began in space group Pnma with 20 atoms in the primitive cell, and didn't keep that symmetry.", "The formation energy is relative to hcp Dy (with weak ferromagnetic 5d moments in r²SCAN+U; another order or stacking of that metal may lie slightly lower), V's fitted energy and O₂'s fitted energy.", "Formation energies here have false steps from one lanthanide to the next. In our tests against measurement, and relative to La₂O₃, the sesquioxides in plain r²SCAN are bound too weakly by 0.4 eV for each Pr, 0.25 for Nd and 0.1 for Sm, and too strongly for Tb to Tm. The steps are smaller in alloys. The energy above the hull mostly cancels these steps. These calculations overstate the lanthanides' contraction. In our r²SCAN tests against measured cells, insulators' volumes were typically 2% too large with Pr or Nd and 1 to 2% too small with Dy to Tm, against 0.5% too large with Y, La or Lu.", "Occupations of the d shells' natural orbitals, out of 1 for each spin, with U = 1 eV on V: V2, majority 0.97, 0.96, 0.28, 0.22, 0.15 and minority 0.23, 0.20, 0.11, 0.09, 0.08; V1, majority 0.98, 0.96, 0.28, 0.21, 0.16 and minority 0.23, 0.20, 0.12, 0.09, 0.07.", "The electrons with a U may settle in several states, and this is the lowest that a search found in this cell. The orbitals with a U have less symmetry than the starting structure, and the atoms were free to follow.", "The band gap is indirect, from the zone-boundary point k = (0, 0, 0.5) to the zone-boundary point k = (0, 0.5, 0.5). The least direct gap lies at the zone-boundary point k = (0, 0.5, 0.5). Here k is in the reciprocal axes of the conventional cell."]}, "run_times": {"relaxation_and_ground_state": ["The learned potential PET-OMat, first guess at the structure, which DFT may not use (20 atoms): 7 s on 4 vCPUs (Intel Xeon).", "Our DFT code, r²SCAN+U single point, 14 runs (20 atoms): from 15 s (36 k-points, spin-polarised) to 2.8 min (200 k-points, spin-polarised) on 4 vCPUs, summing to 12 min.", "Our DFT code, r²SCAN+U single point, 31 runs (spin-polarised): from 4 s (20 atoms, 24 k-points, light settings) to 2.0 min (80 atoms, 32 k-points, light settings) on 16 vCPUs, summing to 23 min.", "Our DFT code, r²SCAN+U search for the lowest filling of the orbitals, 2 runs (20 atoms, 18 k-points, spin-polarised, light settings): 24 s to 16 min each on 4 vCPUs.", "Our DFT code, r²SCAN+U search for the lowest filling of the orbitals, 2 runs (20 atoms, 12 k-points, spin-polarised, light settings): 12 to 67 s each on 16 vCPUs (Intel Xeon).", "Our DFT code, r²SCAN+U relaxation, 2 runs (spin-polarised): 67 s (20 atoms, 36 k-points, 9 steps) and 6.7 min (40 atoms, 24 k-points, 5 steps) on 4 vCPUs.", "Our DFT code, r²SCAN+U relaxation, 15 runs (20 atoms, spin-polarised): from 21 s (90 k-points, 4 steps) to 1.9 min (80 k-points, 8 steps) on 16 vCPUs, summing to 16 min.", "Our DFT code, r²SCAN+U single point with band energies, 2 runs (20 atoms, 160 k-points, spin-polarised): 58 s (bands at 59 k-points) and 72 s (bands at 154 k-points) on 16 vCPUs (Intel Xeon).", "Together these used 14 vCPU-hours."]}}